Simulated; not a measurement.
{"material": "amorphous Ga₂Hf₂O₇ on GaN", "family": "amorphous insulators on GaN and silicon carbide", "design": {"channel": "GaN", "host": "Hf", "guest": "Ga", "share": 0.5, "nitrogen": 0}, "what": "one periodic stack of amorphous Ga₂Hf₂O₇ and GaN(0001), with two interfaces", "formula": "Ga140Hf20H18N120O79", "method": "Quenched from the melt with the learned potential PET-MAD, and partly relaxed in r²SCAN with the channel's inner planes held. The barriers use this stack's line-up, HSE06 edges for the channel, and dielectric-dependent PBE0 edges for the vibrating glass. The channel is two mirrored halves, whose backs are capped with hydrogen and face each other across a gap.", "check_against_measurements": {"summary": "Barriers for holes were compared with 18 photoemission values from three groups, mostly of simple oxides on GaN. A change of insulator within one group's values was 0.63 eV off, against 1.03 eV for predicting no change, but among the metal oxides alone it was hardly better than predicting no change. Barriers for electrons failed the same check (1.6 eV off, no better than no change), and oxynitrides, the interface's own dipole and the other properties are unchecked.", "properties": {"barrier for holes": {"bar": "missed, with an error in a change of 0.63 eV, where 0.5 was allowed and predicting no change gives 1.03", "least_change_taken_as_resolved": "0.65 eV"}}, "failed": {"barrier for electrons": "an error in a change of 1.63 eV, against a bar of 0.50 and 1.60 for predicting no change"}}, "known_limit": "Against 12 measured cases on GaN and SiC, ten of this method's conduction edges were within about 0.8 eV, as often high as low. MgO's was about 3 eV too low, and that of an oxide of Al and Ti 1.5 eV too high. So a change in the barrier for electrons between insulators was no better than predicting none.", "caveats": ["By our own rule, a cell is partly crystallised if its cations' strongest Bragg peak is over half a perfect crystal's. Glassy ones have 0.15 to 0.4 of it, and some lie between.", "The hybrid's gaps of these glasses can miss those of real films by about 2 eV either way. Silica's is 9.9 eV against a measured 8.9 (Afanas'ev and Stesmans, 2000), and MgO's barriers on GaN are 2.3 eV for holes and 0.1 for electrons, against a measured 1.2 and 2.8 (Supardan and colleagues, 2019)."], "against_photoemission": "This very pair wasn't compared. In the check's Ga₂O₃ on GaN, the insulator's conduction edge over the channel's valence edge is 0.38 eV below one group's measured value, and the barrier for holes is within 0.1 eV of one group's measured value. In the check's HfO₂ on GaN, the barrier for holes is 0.31 eV above the median of 2 series of measurements (whose values span 1.3 eV). This design may miss by another amount.", "quench_ps": 13.8, "partly_crystallised": false, "strongest_bragg_peak_of_the_cations": 0.306, "barriers_ev": {"electrons": 1.665, "holes": 0.778}, "r2scan_gap_at_one_k_point_ev": 2.422, "largest_force_left_ev_angstrom": 0.058, "structure_from_learned_potential": {"lattice_angstrom": [[9.567, 5.524, 0.0], [-9.567, 5.524, 0.0], [0.0, 0.0, 44.441]], "sites_fractional": [["Ga", 1.0, 0.4999, 0.6326], ["Ga", 0.1677, 0.8297, 0.6341], ["Ga", 0.0003, 0.9986, 0.6294], ["Ga", 0.1707, 0.3349, 0.6294], ["Ga", 0.3358, 0.6699, 0.6327], ["Ga", 0.3332, 0.1588, 0.6334], ["Ga", 0.5061, 0.4975, 0.631], ["Ga", 0.6678, 0.834, 0.6291], ["Ga", 0.5023, 0.999, 0.6289], ["Ga", 0.66, 0.3269, 0.6341], ["Ga", 0.8349, 0.6663, 0.6307], ["Ga", 0.84, 0.1702, 0.6274], ["N", 0.1683, 0.666, 0.6179], ["N", 0.3319, 0.9941, 0.6168], ["N", 0.1698, 0.1662, 0.6173], ["N", 0.3391, 0.5033, 0.618], ["N", 0.5, 0.8304, 0.6161], ["N", 0.4961, 0.3271, 0.6173], ["N", 0.6688, 0.6662, 0.6167], ["N", 0.8356, 0.9993, 0.6149], ["N", 0.6702, 0.1694, 0.6164], ["N", 0.8287, 0.495, 0.6184], ["N", 0.0032, 0.8317, 0.6172], ["N", 0.0067, 0.3391, 0.616], ["Ga", 0.1671, 0.6671, 0.5737], ["Ga", 0.3322, 0.9989, 0.5732], ["Ga", 0.1679, 0.1666, 0.573], ["Ga", 0.3347, 0.5014, 0.5733], ["Ga", 0.4994, 0.8325, 0.5725], ["Ga", 0.4994, 0.3318, 0.5734], ["Ga", 0.667, 0.6664, 0.5727], ["Ga", 0.8337, 0.9996, 0.5718], ["Ga", 0.6668, 0.1679, 0.5727], ["Ga", 0.8322, 0.4984, 0.5738], ["Ga", 0.0011, 0.8328, 0.5731], ["Ga", 0.0013, 0.3352, 0.5723], ["N", 0.0, 0.5, 0.5585], ["N", 0.1667, 0.8333, 0.5585], ["N", 0.0, 0.0, 0.5585], ["N", 0.1667, 0.3333, 0.5585], ["N", 0.3333, 0.6667, 0.5585], ["N", 0.3333, 0.1667, 0.5585], ["N", 0.5, 0.5, 0.5585], ["N", 0.6667, 0.8333, 0.5585], ["N", 0.5, 0.0, 0.5585], ["N", 0.6667, 0.3333, 0.5585], ["N", 0.8333, 0.6667, 0.5585], ["N", 0.8333, 0.1667, 0.5585], ["Ga", 0.0, 0.5, 0.5145], ["Ga", 0.1667, 0.8333, 0.5145], ["Ga", 0.0, 0.0, 0.5145], ["Ga", 0.1667, 0.3333, 0.5145], ["Ga", 0.3333, 0.6667, 0.5145], ["Ga", 0.3333, 0.1667, 0.5145], ["Ga", 0.5, 0.5, 0.5145], ["Ga", 0.6667, 0.8333, 0.5145], ["Ga", 0.5, 0.0, 0.5145], ["Ga", 0.6667, 0.3333, 0.5145], ["Ga", 0.8333, 0.6667, 0.5145], ["Ga", 0.8333, 0.1667, 0.5145], ["N", 0.1667, 0.6667, 0.5001], ["N", 0.3333, 1.0, 0.5001], ["N", 0.1667, 0.1667, 0.5001], ["N", 0.3333, 0.5, 0.5001], ["N", 0.5, 0.8333, 0.5001], ["N", 0.5, 0.3333, 0.5001], ["N", 0.6667, 0.6667, 0.5001], ["N", 0.8333, 1.0, 0.5001], ["N", 0.6667, 0.1667, 0.5001], ["N", 0.8333, 0.5, 0.5001], ["N", 0.0, 0.8333, 0.5001], ["N", 1.0, 0.3333, 0.5001], ["Ga", 0.1667, 0.6667, 0.456], ["Ga", 0.3333, 1.0, 0.456], ["Ga", 0.1667, 0.1667, 0.456], ["Ga", 0.3333, 0.5, 0.456], ["Ga", 0.5, 0.8333, 0.456], ["Ga", 0.5, 0.3333, 0.456], ["Ga", 0.6667, 0.6667, 0.456], ["Ga", 0.8333, 1.0, 0.456], ["Ga", 0.6667, 0.1667, 0.456], ["Ga", 0.8333, 0.5, 0.456], ["Ga", 0.0, 0.8333, 0.456], ["Ga", 1.0, 0.3333, 0.456], ["N", 0.0, 0.5, 0.4416], ["N", 0.1667, 0.8333, 0.4416], ["N", 0.0, 0.0, 0.4416], ["N", 0.1667, 0.3333, 0.4416], ["N", 0.3333, 0.6667, 0.4416], ["N", 0.3333, 0.1667, 0.4416], ["N", 0.5, 0.5, 0.4416], ["N", 0.6667, 0.8333, 0.4416], ["N", 0.5, 0.0, 0.4416], ["N", 0.6667, 0.3333, 0.4416], ["N", 0.8333, 0.6667, 0.4416], ["N", 0.8333, 0.1667, 0.4416], ["Ga", 0.0, 0.5, 0.3976], ["Ga", 0.1667, 0.8333, 0.3976], ["Ga", 0.0, 0.0, 0.3976], ["Ga", 0.1667, 0.3333, 0.3976], ["Ga", 0.3333, 0.6667, 0.3976], ["Ga", 0.3333, 0.1667, 0.3976], ["Ga", 0.5, 0.5, 0.3976], ["Ga", 0.6667, 0.8333, 0.3976], ["Ga", 0.5, 0.0, 0.3976], ["Ga", 0.6667, 0.3333, 0.3976], ["Ga", 0.8333, 0.6667, 0.3976], ["Ga", 0.8333, 0.1667, 0.3976], ["N", 0.1667, 0.6667, 0.3832], ["N", 0.3333, 1.0, 0.3832], ["N", 0.1667, 0.1667, 0.3832], ["N", 0.3333, 0.5, 0.3832], ["N", 0.5, 0.8333, 0.3832], ["N", 0.5, 0.3333, 0.3832], ["N", 0.6667, 0.6667, 0.3832], ["N", 0.8333, 1.0, 0.3832], ["N", 0.6667, 0.1667, 0.3832], ["N", 0.8333, 0.5, 0.3832], ["N", 0.0, 0.8333, 0.3832], ["N", 1.0, 0.3333, 0.3832], ["H", 0.3333, 1.0, 0.3602], ["H", 0.1667, 0.1667, 0.3602], ["H", 0.3333, 0.5, 0.3602], ["H", 0.5, 0.8333, 0.3602], ["H", 0.6667, 0.6667, 0.3602], ["H", 0.6667, 0.1667, 0.3602], ["H", 0.8333, 0.5, 0.3602], ["H", 0.0, 0.8333, 0.3602], ["H", 1.0, 0.3333, 0.3602], ["Ga", 0.9951, 0.497, 0.9985], ["Ga", 0.1701, 0.8399, 0.0013], ["Ga", 0.9983, 0.9987, 0.9995], ["Ga", 0.1619, 0.3307, 0.9994], ["Ga", 0.3272, 0.6644, 0.9983], ["Ga", 0.3264, 0.1683, 0.9988], ["Ga", 0.4969, 0.4974, 0.0027], ["Ga", 0.6598, 0.8305, 0.0023], ["Ga", 0.4973, 0.0023, 0.0015], ["Ga", 0.6623, 0.334, 0.0008], ["Ga", 0.8312, 0.6662, 0.0017], ["Ga", 0.8297, 0.1668, 0.0003], ["N", 0.1621, 0.6652, 0.0126], ["N", 0.3342, 0.0061, 0.0153], ["N", 0.1615, 0.1654, 0.0149], ["N", 0.3285, 0.4995, 0.0139], ["N", 0.4909, 0.8311, 0.0148], ["N", 0.4949, 0.3302, 0.0149], ["N", 0.6649, 0.6668, 0.0156], ["N", 0.8302, 0.9992, 0.0136], ["N", 0.6646, 0.1681, 0.015], ["N", 0.8326, 0.4997, 0.0147], ["N", 0.9987, 0.8332, 0.0147], ["N", 0.9962, 0.3329, 0.014], ["Ga", 0.1661, 0.6661, 0.0578], ["Ga", 0.3338, 0.0015, 0.0587], ["Ga", 0.1665, 0.1666, 0.0583], ["Ga", 0.3321, 0.5, 0.0582], ["Ga", 0.498, 0.8327, 0.0586], ["Ga", 0.4991, 0.332, 0.0587], ["Ga", 0.6669, 0.6668, 0.0592], ["Ga", 0.8338, 0.0004, 0.0582], ["Ga", 0.6666, 0.167, 0.0587], ["Ga", 0.8338, 0.4998, 0.0585], ["Ga", 0.0, 0.8338, 0.0586], ["Ga", 0.9998, 0.3334, 0.0581], ["N", 0.0, 0.5, 0.0728], ["N", 0.1667, 0.8333, 0.0728], ["N", 0.0, 0.0, 0.0728], ["N", 0.1667, 0.3333, 0.0728], ["N", 0.3333, 0.6667, 0.0728], ["N", 0.3333, 0.1667, 0.0728], ["N", 0.5, 0.5, 0.0728], ["N", 0.6667, 0.8333, 0.0728], ["N", 0.5, 0.0, 0.0728], ["N", 0.6667, 0.3333, 0.0728], ["N", 0.8333, 0.6667, 0.0728], ["N", 0.8333, 0.1667, 0.0728], ["Ga", 0.0, 0.5, 0.1169], ["Ga", 0.1667, 0.8333, 0.1169], ["Ga", 0.0, 0.0, 0.1169], ["Ga", 0.1667, 0.3333, 0.1169], ["Ga", 0.3333, 0.6667, 0.1169], ["Ga", 0.3333, 0.1667, 0.1169], ["Ga", 0.5, 0.5, 0.1169], ["Ga", 0.6667, 0.8333, 0.1169], ["Ga", 0.5, 0.0, 0.1169], ["Ga", 0.6667, 0.3333, 0.1169], ["Ga", 0.8333, 0.6667, 0.1169], ["Ga", 0.8333, 0.1667, 0.1169], ["N", 0.1667, 0.6667, 0.1313], ["N", 0.3333, 1.0, 0.1313], ["N", 0.1667, 0.1667, 0.1313], ["N", 0.3333, 0.5, 0.1313], ["N", 0.5, 0.8333, 0.1313], ["N", 0.5, 0.3333, 0.1313], ["N", 0.6667, 0.6667, 0.1313], ["N", 0.8333, 1.0, 0.1313], ["N", 0.6667, 0.1667, 0.1313], ["N", 0.8333, 0.5, 0.1313], ["N", 0.0, 0.8333, 0.1313], ["N", 1.0, 0.3333, 0.1313], ["Ga", 0.1667, 0.6667, 0.1753], ["Ga", 0.3333, 1.0, 0.1753], ["Ga", 0.1667, 0.1667, 0.1753], ["Ga", 0.3333, 0.5, 0.1753], ["Ga", 0.5, 0.8333, 0.1753], ["Ga", 0.5, 0.3333, 0.1753], ["Ga", 0.6667, 0.6667, 0.1753], ["Ga", 0.8333, 1.0, 0.1753], ["Ga", 0.6667, 0.1667, 0.1753], ["Ga", 0.8333, 0.5, 0.1753], ["Ga", 0.0, 0.8333, 0.1753], ["Ga", 1.0, 0.3333, 0.1753], ["N", 0.0, 0.5, 0.1897], ["N", 0.1667, 0.8333, 0.1897], ["N", 0.0, 0.0, 0.1897], ["N", 0.1667, 0.3333, 0.1897], ["N", 0.3333, 0.6667, 0.1897], ["N", 0.3333, 0.1667, 0.1897], ["N", 0.5, 0.5, 0.1897], ["N", 0.6667, 0.8333, 0.1897], ["N", 0.5, 0.0, 0.1897], ["N", 0.6667, 0.3333, 0.1897], ["N", 0.8333, 0.6667, 0.1897], ["N", 0.8333, 0.1667, 0.1897], ["Ga", 0.0, 0.5, 0.2338], ["Ga", 0.1667, 0.8333, 0.2338], ["Ga", 0.0, 0.0, 0.2338], ["Ga", 0.1667, 0.3333, 0.2338], ["Ga", 0.3333, 0.6667, 0.2338], ["Ga", 0.3333, 0.1667, 0.2338], ["Ga", 0.5, 0.5, 0.2338], ["Ga", 0.6667, 0.8333, 0.2338], ["Ga", 0.5, 0.0, 0.2338], ["Ga", 0.6667, 0.3333, 0.2338], ["Ga", 0.8333, 0.6667, 0.2338], ["Ga", 0.8333, 0.1667, 0.2338], ["N", 0.1667, 0.6667, 0.2482], ["N", 0.3333, 1.0, 0.2482], ["N", 0.1667, 0.1667, 0.2482], ["N", 0.3333, 0.5, 0.2482], ["N", 0.5, 0.8333, 0.2482], ["N", 0.5, 0.3333, 0.2482], ["N", 0.6667, 0.6667, 0.2482], ["N", 0.8333, 1.0, 0.2482], ["N", 0.6667, 0.1667, 0.2482], ["N", 0.8333, 0.5, 0.2482], ["N", 0.0, 0.8333, 0.2482], ["N", 1.0, 0.3333, 0.2482], ["H", 0.3333, 1.0, 0.2711], ["H", 0.1667, 0.1667, 0.2711], ["H", 0.3333, 0.5, 0.2711], ["H", 0.5, 0.8333, 0.2711], ["H", 0.6667, 0.6667, 0.2711], ["H", 0.6667, 0.1667, 0.2711], ["H", 0.8333, 0.5, 0.2711], ["H", 0.0, 0.8333, 0.2711], ["H", 1.0, 0.3333, 0.2711], ["O", 0.1812, 0.3389, 0.6724], ["O", 0.0, 0.5136, 0.6734], ["O", 0.7102, 0.8071, 0.7983], ["Ga", 0.9941, 0.9111, 0.762], ["O", 0.4786, 0.5626, 0.7974], ["Hf", 0.1381, 0.3557, 0.8645], ["O", 0.834, 0.6687, 0.9597], ["O", 0.9778, 0.1861, 0.9007], ["Ga", 0.6686, 0.5313, 0.9391], ["O", 0.9207, 0.0292, 0.7689], ["O", 0.3769, 0.9017, 0.9026], ["O", 0.6438, 0.2296, 0.8129], ["Ga", 0.4607, 0.8558, 0.8718], ["O", 0.7988, 0.1612, 0.9583], ["Ga", 0.8985, 0.5706, 0.6946], ["O", 0.43, 0.4304, 0.7274], ["Ga", 0.5674, 0.3412, 0.8098], ["O", 0.5952, 0.0266, 0.8551], ["Hf", 0.2371, 0.6751, 0.8052], ["O", 0.8724, 0.5051, 0.8116], ["Hf", 0.7934, 0.1197, 0.7523], ["O", 0.8236, 0.3126, 0.7676], ["O", 0.5275, 0.7361, 0.8633], ["O", 0.6688, 0.7123, 0.7288], ["O", 0.3246, 0.1105, 0.6738], ["O", 0.9876, 0.4715, 0.9553], ["O", 0.7354, 0.6778, 0.8463], ["Ga", 0.5533, 0.7161, 0.8232], ["O", 0.7526, 0.49, 0.7225], ["O", 0.3187, 0.6412, 0.9544], ["O", 0.2848, 0.7678, 0.8513], ["O", 0.8293, 0.0101, 0.7148], ["O", 0.5282, 0.0027, 0.6694], ["O", 0.1223, 0.7674, 0.8057], ["Hf", 0.5727, 0.0205, 0.8098], ["Ga", 0.6353, 0.3275, 0.8884], ["Ga", 0.4879, 0.6504, 0.9431], ["O", 0.9889, 0.2715, 0.7313], ["O", 0.6776, 0.3612, 0.9595], ["O", 0.1545, 0.8185, 0.6765], ["Ga", 0.1557, 0.9825, 0.6939], ["O", 0.0045, 0.9869, 0.9576], ["Hf", 0.1842, 0.8366, 0.8771], ["O", 0.256, 0.021, 0.8473], ["O", 0.8132, 0.9679, 0.8555], ["O", 0.0057, 0.9102, 0.8125], ["Ga", 0.2114, 0.9647, 0.8067], ["Hf", 0.7249, 0.7822, 0.8821], ["O", 0.1919, 0.8743, 0.9608], ["Ga", 0.1216, 0.4182, 0.7542], ["Hf", 0.9057, 0.6974, 0.8243], ["Hf", 0.3413, 0.2148, 0.8661], ["O", 0.9951, 0.8714, 0.7208], ["O", 0.0827, 0.1917, 0.8323], ["Ga", 0.3077, 0.4013, 0.8083], ["Ga", 0.8105, 0.3294, 0.941], ["O", 0.4541, 0.1977, 0.9018], ["O", 0.7401, 0.2472, 0.9036], ["Ga", 0.494, 0.1153, 0.697], ["Hf", 0.0187, 0.1746, 0.6971], ["O", 0.1689, 0.4917, 0.8967], ["Ga", 0.57, 0.3984, 0.7055], ["Hf", 0.7998, 0.1247, 0.8782], ["O", 0.1698, 0.1482, 0.7176], ["Hf", 0.3147, 0.2314, 0.7517], ["Hf", 0.0061, 0.8131, 0.9354], ["Hf", 0.346, 0.4963, 0.6939], ["O", 0.4527, 0.8007, 0.8093], ["O", 0.9151, 0.2957, 0.8496], ["O", 0.0941, 0.7036, 0.9152], ["O", 0.3099, 0.1653, 0.9574], ["O", 0.2092, 0.4961, 0.8258], ["O", 0.865, 0.1659, 0.6681], ["O", 0.8337, 0.675, 0.6731], ["O", 0.3321, 0.3797, 0.8486], ["O", 0.2326, 0.2595, 0.8952], ["O", 0.5925, 0.9814, 0.7648], ["Ga", 0.8416, 0.3179, 0.813], ["O", 0.0239, 0.6286, 0.7278], ["O", 0.5125, 0.5102, 0.9616], ["O", 0.6849, 0.8576, 0.6704], ["O", 0.6678, 0.124, 0.7168], ["O", 0.0049, 0.9977, 0.6716], ["O", 0.6137, 0.3015, 0.675], ["O", 0.1767, 0.9825, 0.9088], ["O", 0.5112, 0.4957, 0.673], ["O", 0.4698, 0.2228, 0.728], ["O", 0.6218, 0.8243, 0.9614], ["O", 0.7924, 0.1167, 0.8024], ["Hf", 0.9182, 0.0321, 0.8158], ["O", 0.3367, 0.6651, 0.6755], ["Ga", 0.1461, 0.5759, 0.9289], ["Hf", 0.8109, 0.8211, 0.699], ["O", 0.23, 0.5331, 0.7233], ["O", 0.5043, 0.0133, 0.9589], ["O", 0.1866, 0.0266, 0.7687], ["O", 0.1417, 0.3061, 0.9589], ["O", 0.2891, 0.7444, 0.7569], ["Hf", 0.1105, 0.164, 0.9305], ["Ga", 0.6498, 0.9896, 0.9433], ["Ga", 0.696, 0.0275, 0.6863], ["O", 0.3855, 0.2715, 0.797], ["O", 0.9996, 0.7194, 0.8613], ["O", 0.3932, 0.0051, 0.7927], ["O", 0.2173, 0.3387, 0.7712], ["O", 0.6752, 0.9484, 0.9054], ["O", 0.5974, 0.6414, 0.9138], ["Ga", 0.4104, 0.9329, 0.7556], ["O", 0.8747, 0.7123, 0.7726], ["O", 0.0703, 0.5177, 0.778], ["Hf", 0.3552, 0.0359, 0.9336], ["O", 0.8951, 0.8376, 0.905], ["Hf", 0.2199, 0.7137, 0.7112], ["Hf", 0.6573, 0.6459, 0.7702], ["Hf", 0.8774, 0.5157, 0.7632], ["O", 0.5497, 0.3345, 0.8525], ["O", 0.6634, 0.4691, 0.7796], ["O", 0.7384, 0.4928, 0.9063], ["O", 0.3483, 0.9376, 0.7176]]}, "structure_after_r2scan": {"lattice_angstrom": [[9.567, 5.524, 0.0], [-9.567, 5.524, 0.0], [0.0, 0.0, 44.441]], "sites_fractional": [["Ga", 0.0007, 0.5012, 0.6325], ["Ga", 0.1689, 0.8311, 0.634], ["Ga", 0.0013, 0.0, 0.6295], ["Ga", 0.1717, 0.3364, 0.6296], ["Ga", 0.3367, 0.6715, 0.6325], ["Ga", 0.3344, 0.1604, 0.6333], ["Ga", 0.5072, 0.4992, 0.6309], ["Ga", 0.6691, 0.8354, 0.6292], ["Ga", 0.5033, 0.0004, 0.6292], ["Ga", 0.6612, 0.3287, 0.6341], ["Ga", 0.836, 0.6678, 0.6308], ["Ga", 0.8409, 0.1714, 0.6276], ["N", 0.1692, 0.6674, 0.6178], ["N", 0.3333, 0.9955, 0.6168], ["N", 0.171, 0.1678, 0.6173], ["N", 0.3399, 0.5047, 0.6179], ["N", 0.5014, 0.8323, 0.6161], ["N", 0.4973, 0.3286, 0.6173], ["N", 0.6702, 0.668, 0.6166], ["N", 0.8367, 0.0007, 0.6149], ["N", 0.6714, 0.171, 0.6164], ["N", 0.8296, 0.4966, 0.6183], ["N", 0.0044, 0.8333, 0.6172], ["N", 0.0078, 0.3403, 0.6161], ["Ga", 0.1672, 0.6674, 0.5737], ["Ga", 0.3324, 0.999, 0.5733], ["Ga", 0.1681, 0.1669, 0.5731], ["Ga", 0.3347, 0.5015, 0.5734], ["Ga", 0.4996, 0.8328, 0.5726], ["Ga", 0.4995, 0.332, 0.5735], ["Ga", 0.6673, 0.6667, 0.5728], ["Ga", 0.8339, 0.9998, 0.5719], ["Ga", 0.667, 0.1681, 0.5728], ["Ga", 0.8321, 0.4986, 0.5738], ["Ga", 0.0012, 0.833, 0.5732], ["Ga", 0.0015, 0.3353, 0.5725], ["N", 0.0, 0.5, 0.5585], ["N", 0.1667, 0.8333, 0.5585], ["N", 0.0, 0.0, 0.5585], ["N", 0.1667, 0.3333, 0.5585], ["N", 0.3333, 0.6667, 0.5585], ["N", 0.3333, 0.1667, 0.5585], ["N", 0.5, 0.5, 0.5585], ["N", 0.6667, 0.8333, 0.5585], ["N", 0.5, 0.0, 0.5585], ["N", 0.6667, 0.3333, 0.5585], ["N", 0.8333, 0.6667, 0.5585], ["N", 0.8333, 0.1667, 0.5585], ["Ga", 0.0, 0.5, 0.5145], ["Ga", 0.1667, 0.8333, 0.5145], ["Ga", 0.0, 0.0, 0.5145], ["Ga", 0.1667, 0.3333, 0.5145], ["Ga", 0.3333, 0.6667, 0.5145], ["Ga", 0.3333, 0.1667, 0.5145], ["Ga", 0.5, 0.5, 0.5145], ["Ga", 0.6667, 0.8333, 0.5145], ["Ga", 0.5, 0.0, 0.5145], ["Ga", 0.6667, 0.3333, 0.5145], ["Ga", 0.8333, 0.6667, 0.5145], ["Ga", 0.8333, 0.1667, 0.5145], ["N", 0.1667, 0.6667, 0.5001], ["N", 0.3333, 1.0, 0.5001], ["N", 0.1667, 0.1667, 0.5001], ["N", 0.3333, 0.5, 0.5001], ["N", 0.5, 0.8333, 0.5001], ["N", 0.5, 0.3333, 0.5001], ["N", 0.6667, 0.6667, 0.5001], ["N", 0.8333, 1.0, 0.5001], ["N", 0.6667, 0.1667, 0.5001], ["N", 0.8333, 0.5, 0.5001], ["N", 0.0, 0.8333, 0.5001], ["N", 1.0, 0.3333, 0.5001], ["Ga", 0.1667, 0.6667, 0.456], ["Ga", 0.3333, 1.0, 0.456], ["Ga", 0.1667, 0.1667, 0.456], ["Ga", 0.3333, 0.5, 0.456], ["Ga", 0.5, 0.8333, 0.456], ["Ga", 0.5, 0.3333, 0.456], ["Ga", 0.6667, 0.6667, 0.456], ["Ga", 0.8333, 1.0, 0.456], ["Ga", 0.6667, 0.1667, 0.456], ["Ga", 0.8333, 0.5, 0.456], ["Ga", 0.0, 0.8333, 0.456], ["Ga", 1.0, 0.3333, 0.456], ["N", 0.0, 0.5, 0.4416], ["N", 0.1667, 0.8333, 0.4416], ["N", 0.0, 0.0, 0.4416], ["N", 0.1667, 0.3333, 0.4416], ["N", 0.3333, 0.6667, 0.4416], ["N", 0.3333, 0.1667, 0.4416], ["N", 0.5, 0.5, 0.4416], ["N", 0.6667, 0.8333, 0.4416], ["N", 0.5, 0.0, 0.4416], ["N", 0.6667, 0.3333, 0.4416], ["N", 0.8333, 0.6667, 0.4416], ["N", 0.8333, 0.1667, 0.4416], ["Ga", 0.0, 0.5, 0.3976], ["Ga", 0.1667, 0.8333, 0.3976], ["Ga", 0.0, 0.0, 0.3976], ["Ga", 0.1667, 0.3333, 0.3976], ["Ga", 0.3333, 0.6667, 0.3976], ["Ga", 0.3333, 0.1667, 0.3976], ["Ga", 0.5, 0.5, 0.3976], ["Ga", 0.6667, 0.8333, 0.3976], ["Ga", 0.5, 0.0, 0.3976], ["Ga", 0.6667, 0.3333, 0.3976], ["Ga", 0.8333, 0.6667, 0.3976], ["Ga", 0.8333, 0.1667, 0.3976], ["N", 0.1667, 0.6667, 0.3832], ["N", 0.3333, 1.0, 0.3832], ["N", 0.1667, 0.1667, 0.3832], ["N", 0.3333, 0.5, 0.3832], ["N", 0.5, 0.8333, 0.3832], ["N", 0.5, 0.3333, 0.3832], ["N", 0.6667, 0.6667, 0.3832], ["N", 0.8333, 1.0, 0.3832], ["N", 0.6667, 0.1667, 0.3832], ["N", 0.8333, 0.5, 0.3832], ["N", 0.0, 0.8333, 0.3832], ["N", 1.0, 0.3333, 0.3832], ["H", 0.3333, 1.0, 0.3602], ["H", 0.1667, 0.1667, 0.3602], ["H", 0.3333, 0.5, 0.3602], ["H", 0.5, 0.8333, 0.3602], ["H", 0.6667, 0.6667, 0.3602], ["H", 0.6667, 0.1667, 0.3602], ["H", 0.8333, 0.5, 0.3602], ["H", 0.0, 0.8333, 0.3602], ["H", 1.0, 0.3333, 0.3602], ["Ga", 0.9956, 0.4967, 0.9982], ["Ga", 0.1706, 0.8399, 0.001], ["Ga", 0.9997, 0.9988, 0.9993], ["Ga", 0.1624, 0.3296, 0.9988], ["Ga", 0.3282, 0.6642, 0.9978], ["Ga", 0.3283, 0.1686, 0.9992], ["Ga", 0.4976, 0.4975, 0.0026], ["Ga", 0.661, 0.8308, 0.0018], ["Ga", 0.4978, 0.0023, 0.0014], ["Ga", 0.6631, 0.3339, 0.0009], ["Ga", 0.832, 0.6662, 0.0015], ["Ga", 0.8302, 0.1671, 0.9999], ["N", 0.1632, 0.665, 0.0124], ["N", 0.3348, 0.0054, 0.0154], ["N", 0.1625, 0.1652, 0.0149], ["N", 0.3289, 0.4991, 0.0137], ["N", 0.4919, 0.8309, 0.0146], ["N", 0.4966, 0.3314, 0.0151], ["N", 0.6659, 0.6674, 0.0155], ["N", 0.8312, 0.9995, 0.0134], ["N", 0.6653, 0.1679, 0.0151], ["N", 0.8337, 0.5, 0.0147], ["N", 0.9994, 0.8331, 0.0147], ["N", 0.9971, 0.3328, 0.0138], ["Ga", 0.1662, 0.666, 0.0575], ["Ga", 0.3339, 0.0015, 0.0587], ["Ga", 0.1664, 0.1666, 0.0582], ["Ga", 0.332, 0.4998, 0.058], ["Ga", 0.498, 0.8326, 0.0584], ["Ga", 0.4992, 0.3322, 0.0587], ["Ga", 0.667, 0.6669, 0.059], ["Ga", 0.8338, 0.0005, 0.058], ["Ga", 0.6666, 0.167, 0.0586], ["Ga", 0.834, 0.4999, 0.0584], ["Ga", 0.0, 0.8337, 0.0584], ["Ga", 0.9998, 0.3334, 0.0579], ["N", 0.0, 0.5, 0.0728], ["N", 0.1667, 0.8333, 0.0728], ["N", 0.0, 0.0, 0.0728], ["N", 0.1667, 0.3333, 0.0728], ["N", 0.3333, 0.6667, 0.0728], ["N", 0.3333, 0.1667, 0.0728], ["N", 0.5, 0.5, 0.0728], ["N", 0.6667, 0.8333, 0.0728], ["N", 0.5, 0.0, 0.0728], ["N", 0.6667, 0.3333, 0.0728], ["N", 0.8333, 0.6667, 0.0728], ["N", 0.8333, 0.1667, 0.0728], ["Ga", 0.0, 0.5, 0.1169], ["Ga", 0.1667, 0.8333, 0.1169], ["Ga", 0.0, 0.0, 0.1169], ["Ga", 0.1667, 0.3333, 0.1169], ["Ga", 0.3333, 0.6667, 0.1169], ["Ga", 0.3333, 0.1667, 0.1169], ["Ga", 0.5, 0.5, 0.1169], ["Ga", 0.6667, 0.8333, 0.1169], ["Ga", 0.5, 0.0, 0.1169], ["Ga", 0.6667, 0.3333, 0.1169], ["Ga", 0.8333, 0.6667, 0.1169], ["Ga", 0.8333, 0.1667, 0.1169], ["N", 0.1667, 0.6667, 0.1313], ["N", 0.3333, 1.0, 0.1313], ["N", 0.1667, 0.1667, 0.1313], ["N", 0.3333, 0.5, 0.1313], ["N", 0.5, 0.8333, 0.1313], ["N", 0.5, 0.3333, 0.1313], ["N", 0.6667, 0.6667, 0.1313], ["N", 0.8333, 1.0, 0.1313], ["N", 0.6667, 0.1667, 0.1313], ["N", 0.8333, 0.5, 0.1313], ["N", 0.0, 0.8333, 0.1313], ["N", 1.0, 0.3333, 0.1313], ["Ga", 0.1667, 0.6667, 0.1753], ["Ga", 0.3333, 1.0, 0.1753], ["Ga", 0.1667, 0.1667, 0.1753], ["Ga", 0.3333, 0.5, 0.1753], ["Ga", 0.5, 0.8333, 0.1753], ["Ga", 0.5, 0.3333, 0.1753], ["Ga", 0.6667, 0.6667, 0.1753], ["Ga", 0.8333, 1.0, 0.1753], ["Ga", 0.6667, 0.1667, 0.1753], ["Ga", 0.8333, 0.5, 0.1753], ["Ga", 0.0, 0.8333, 0.1753], ["Ga", 1.0, 0.3333, 0.1753], ["N", 0.0, 0.5, 0.1897], ["N", 0.1667, 0.8333, 0.1897], ["N", 0.0, 0.0, 0.1897], ["N", 0.1667, 0.3333, 0.1897], ["N", 0.3333, 0.6667, 0.1897], ["N", 0.3333, 0.1667, 0.1897], ["N", 0.5, 0.5, 0.1897], ["N", 0.6667, 0.8333, 0.1897], ["N", 0.5, 0.0, 0.1897], ["N", 0.6667, 0.3333, 0.1897], ["N", 0.8333, 0.6667, 0.1897], ["N", 0.8333, 0.1667, 0.1897], ["Ga", 0.0, 0.5, 0.2338], ["Ga", 0.1667, 0.8333, 0.2338], ["Ga", 0.0, 0.0, 0.2338], ["Ga", 0.1667, 0.3333, 0.2338], ["Ga", 0.3333, 0.6667, 0.2338], ["Ga", 0.3333, 0.1667, 0.2338], ["Ga", 0.5, 0.5, 0.2338], ["Ga", 0.6667, 0.8333, 0.2338], ["Ga", 0.5, 0.0, 0.2338], ["Ga", 0.6667, 0.3333, 0.2338], ["Ga", 0.8333, 0.6667, 0.2338], ["Ga", 0.8333, 0.1667, 0.2338], ["N", 0.1667, 0.6667, 0.2482], ["N", 0.3333, 1.0, 0.2482], ["N", 0.1667, 0.1667, 0.2482], ["N", 0.3333, 0.5, 0.2482], ["N", 0.5, 0.8333, 0.2482], ["N", 0.5, 0.3333, 0.2482], ["N", 0.6667, 0.6667, 0.2482], ["N", 0.8333, 1.0, 0.2482], ["N", 0.6667, 0.1667, 0.2482], ["N", 0.8333, 0.5, 0.2482], ["N", 0.0, 0.8333, 0.2482], ["N", 1.0, 0.3333, 0.2482], ["H", 0.3333, 1.0, 0.2711], ["H", 0.1667, 0.1667, 0.2711], ["H", 0.3333, 0.5, 0.2711], ["H", 0.5, 0.8333, 0.2711], ["H", 0.6667, 0.6667, 0.2711], ["H", 0.6667, 0.1667, 0.2711], ["H", 0.8333, 0.5, 0.2711], ["H", 0.0, 0.8333, 0.2711], ["H", 1.0, 0.3333, 0.2711], ["O", 0.1847, 0.3433, 0.6725], ["O", 0.0014, 0.5161, 0.6731], ["O", 0.7168, 0.8156, 0.7987], ["Ga", 0.9996, 0.9175, 0.7619], ["O", 0.4837, 0.5715, 0.7965], ["Hf", 0.1424, 0.3632, 0.8627], ["O", 0.835, 0.6687, 0.9596], ["O", 0.9632, 0.172, 0.9035], ["Ga", 0.6696, 0.5314, 0.9389], ["O", 0.9268, 0.0356, 0.769], ["O", 0.3784, 0.906, 0.9029], ["O", 0.6493, 0.2365, 0.8132], ["Ga", 0.4688, 0.8617, 0.8731], ["O", 0.7959, 0.1622, 0.9582], ["Ga", 0.9014, 0.5738, 0.6945], ["O", 0.4333, 0.4351, 0.7272], ["Ga", 0.5732, 0.3483, 0.8103], ["O", 0.5967, 0.0304, 0.8548], ["Hf", 0.242, 0.6813, 0.8048], ["O", 0.8799, 0.51, 0.8116], ["Hf", 0.7985, 0.1252, 0.7523], ["O", 0.8273, 0.3172, 0.7673], ["O", 0.5295, 0.738, 0.8627], ["O", 0.6752, 0.7182, 0.729], ["O", 0.3275, 0.1142, 0.6737], ["O", 0.9868, 0.4725, 0.9552], ["O", 0.7405, 0.6779, 0.846], ["Ga", 0.5564, 0.7243, 0.8225], ["O", 0.7561, 0.4947, 0.7225], ["O", 0.32, 0.6407, 0.954], ["O", 0.2913, 0.7725, 0.8516], ["O", 0.8338, 0.014, 0.7149], ["O", 0.5321, 0.0067, 0.6696], ["O", 0.1278, 0.773, 0.8055], ["Hf", 0.5769, 0.0276, 0.8097], ["Ga", 0.6321, 0.3257, 0.8883], ["Ga", 0.4908, 0.6522, 0.9425], ["O", 0.994, 0.2767, 0.7311], ["O", 0.6771, 0.3612, 0.9599], ["O", 0.1579, 0.8215, 0.6765], ["Ga", 0.1602, 0.9868, 0.694], ["O", 0.0063, 0.986, 0.9578], ["Hf", 0.1898, 0.8418, 0.8766], ["O", 0.2589, 0.0248, 0.8473], ["O", 0.812, 0.9677, 0.8556], ["O", 0.01, 0.9142, 0.8126], ["Ga", 0.2155, 0.9702, 0.8066], ["Hf", 0.7253, 0.78, 0.8811], ["O", 0.1918, 0.8751, 0.9608], ["Ga", 0.1258, 0.4226, 0.7541], ["Hf", 0.9122, 0.7012, 0.8245], ["Hf", 0.3393, 0.2195, 0.8654], ["O", 0.9999, 0.8763, 0.7208], ["O", 0.084, 0.1899, 0.8341], ["Ga", 0.3173, 0.4094, 0.8075], ["Ga", 0.809, 0.3314, 0.9403], ["O", 0.4496, 0.1997, 0.9014], ["O", 0.7351, 0.2434, 0.9036], ["Ga", 0.4993, 0.1202, 0.6973], ["Hf", 0.0227, 0.1787, 0.6971], ["O", 0.1641, 0.4887, 0.8966], ["Ga", 0.573, 0.4032, 0.7057], ["Hf", 0.7996, 0.1251, 0.8781], ["O", 0.1741, 0.1536, 0.7176], ["Hf", 0.3189, 0.236, 0.7518], ["Hf", 0.0058, 0.8127, 0.9348], ["Hf", 0.3496, 0.5017, 0.6939], ["O", 0.4565, 0.8076, 0.8085], ["O", 0.918, 0.2975, 0.8499], ["O", 0.0965, 0.7055, 0.9149], ["O", 0.3173, 0.1685, 0.9582], ["O", 0.2126, 0.5004, 0.825], ["O", 0.8679, 0.1679, 0.6681], ["O", 0.8372, 0.679, 0.673], ["O", 0.3373, 0.3878, 0.848], ["O", 0.2254, 0.2591, 0.8939], ["O", 0.5973, 0.9885, 0.7647], ["Ga", 0.8462, 0.3225, 0.8131], ["O", 0.0275, 0.6315, 0.7274], ["O", 0.5152, 0.5133, 0.9616], ["O", 0.6884, 0.86, 0.6704], ["O", 0.6725, 0.1284, 0.7166], ["O", 0.0087, 0.0012, 0.6716], ["O", 0.6163, 0.3057, 0.6751], ["O", 0.1755, 0.9843, 0.9091], ["O", 0.5137, 0.5004, 0.6727], ["O", 0.4744, 0.2283, 0.728], ["O", 0.6229, 0.8262, 0.9609], ["O", 0.7971, 0.1219, 0.8025], ["Hf", 0.9196, 0.033, 0.8161], ["O", 0.3398, 0.6693, 0.6752], ["Ga", 0.1456, 0.5765, 0.9285], ["Hf", 0.8159, 0.8252, 0.6991], ["O", 0.2345, 0.5384, 0.7233], ["O", 0.5031, 0.0139, 0.9591], ["O", 0.1918, 0.0325, 0.7686], ["O", 0.1406, 0.3025, 0.9585], ["O", 0.2938, 0.7502, 0.7567], ["Hf", 0.1069, 0.1609, 0.9296], ["Ga", 0.6482, 0.9913, 0.9428], ["Ga", 0.6994, 0.0297, 0.6865], ["O", 0.3916, 0.2788, 0.7969], ["O", 0.0046, 0.7235, 0.8615], ["O", 0.3975, 0.0117, 0.7927], ["O", 0.222, 0.3437, 0.771], ["O", 0.6615, 0.9439, 0.9045], ["O", 0.5989, 0.6393, 0.9133], ["Ga", 0.4151, 0.9391, 0.7556], ["O", 0.8807, 0.7184, 0.7725], ["O", 0.0754, 0.5228, 0.7777], ["Hf", 0.3549, 0.0378, 0.9337], ["O", 0.8942, 0.8391, 0.9049], ["Hf", 0.2239, 0.7185, 0.7112], ["Hf", 0.6651, 0.654, 0.7705], ["Hf", 0.8823, 0.5202, 0.7631], ["O", 0.5502, 0.3391, 0.8527], ["O", 0.6699, 0.477, 0.7803], ["O", 0.7417, 0.4883, 0.9071], ["O", 0.3512, 0.9431, 0.7177]]}, "definitions": "The barrier for holes is the channel's valence edge less the insulator's, and that for electrons is the insulator's conduction edge less the channel's. By our own rule, the glass's valence edge passes over one filled level for every 20 anions, which in oxides usually puts it 0.2 to 0.7 eV under the highest, and with nitrogen can put it further. Its conduction edge passes over up to as many empty levels that are spread over fewer than ten atoms.", "run_times": ["r²SCAN and HSE06 on the channel's crystal (4 atoms): 11 s on 16 vCPUs (Intel Xeon).", "melt, quench and vibrations of the glass with PET-MAD, 6 runs (110 atoms): 1,076 to 1,685 s each on 4 vCPUs (Intel Xeon).", "r²SCAN relaxation of the glass in the DFT code, 6 runs (110 atoms): 216 to 539 s each on 16 vCPUs (AMD EPYC).", "levels of the glass in the DFT code, once with HSE06 and twice with dielectric-dependent PBE0, 6 runs (110 atoms): 463 to 854 s each on 16 vCPUs (AMD EPYC, Intel Xeon).", "melt and quench of the insulator on the channel with PET-MAD, 10 runs (287 atoms): 1,019 to 2,301 s each on 16 vCPUs (AMD EPYC).", "r²SCAN relaxation of the stack in the DFT code, 10 runs (377 atoms): 368 to 725 s each on 16 vCPUs (AMD EPYC, Intel Xeon)."]}